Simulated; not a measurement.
{"formula": "C13H16Ru", "space_group": "P-1", "property": "electric field gradients and quadrupole couplings", "method": {"name": "r²SCAN+rVV10", "program": "dft", "known_error": "In our tests on 74 crystals, 83 quadrupole couplings of various elements lay typically 10% from the measured ones, and within 25% four times in five, though small ones can be far off."}, "notes": ["The gradients are for atoms at rest. Vzz is the tensor's principal value of largest size. A coupling is the size of eQVzz/h, for the isotope's tabulated quadrupole moment Q (Stone, IAEA, INDC(NDS)-0833, 2021). A site's number counts its element's sites in the structure's order.", "Our tests had no ²H. Where water or a CH₃, NH₃ or NH₄ group turns, a measured coupling is an average, and can be far smaller.", "The remaining notes are on the crystal's structure and ground state.", "In a crystal of molecules, the gap in r²SCAN+rVV10 was typically 35 to 45% narrower than by G₀W₀ in our tests."], "caution": "Some of these results are doubtful; see the notes after them.", "values": {"sites": {"Ru": {"Vzz_1e21_V_per_m2": -6.06, "asymmetry": 0.47, "isotope": "101Ru", "quadrupole_coupling_size_MHz": 67.4, "highest_NQR_line_MHz": 19.4}, "C1": {"Vzz_1e21_V_per_m2": 2.26, "asymmetry": 0.17}, "C2": {"Vzz_1e21_V_per_m2": 2.11, "asymmetry": 0.05}, "C3": {"Vzz_1e21_V_per_m2": 2.99, "asymmetry": 0.07}, "C4": {"Vzz_1e21_V_per_m2": 2.58, "asymmetry": 0.12}, "C5": {"Vzz_1e21_V_per_m2": 2.61, "asymmetry": 0.07}, "C6": {"Vzz_1e21_V_per_m2": 0.72, "asymmetry": 0.48}, "C7": {"Vzz_1e21_V_per_m2": 2.48, "asymmetry": 0.06}, "C8": {"Vzz_1e21_V_per_m2": 1.1, "asymmetry": 0.25}, "C9": {"Vzz_1e21_V_per_m2": -0.45, "asymmetry": 0.93}, "C10": {"Vzz_1e21_V_per_m2": -0.53, "asymmetry": 0.54}, "C11": {"Vzz_1e21_V_per_m2": 2.51, "asymmetry": 0.2}, "C12": {"Vzz_1e21_V_per_m2": 0.98, "asymmetry": 0.08}, "C13": {"Vzz_1e21_V_per_m2": 2.49, "asymmetry": 0.21}, "H1": {"Vzz_1e21_V_per_m2": 2.94, "asymmetry": 0.08, "Vzz_axis": "towards a neighbouring C", "isotope": "2H", "quadrupole_coupling_size_MHz": 0.203, "highest_NQR_line_MHz": 0.156}, "H2": {"Vzz_1e21_V_per_m2": 2.8, "asymmetry": 0.07, "Vzz_axis": "towards a neighbouring C", "isotope": "2H", "quadrupole_coupling_size_MHz": 0.193, "highest_NQR_line_MHz": 0.148}, "H3": {"Vzz_1e21_V_per_m2": 2.77, "asymmetry": 0.02, "Vzz_axis": "towards a neighbouring C", "isotope": "2H", "quadrupole_coupling_size_MHz": 0.192, "highest_NQR_line_MHz": 0.145}, "H4": {"Vzz_1e21_V_per_m2": 2.75, "asymmetry": 0.01, "Vzz_axis": "towards a neighbouring C", "isotope": "2H", "quadrupole_coupling_size_MHz": 0.19, "highest_NQR_line_MHz": 0.143}, "H5": {"Vzz_1e21_V_per_m2": 2.88, "asymmetry": 0.07, "Vzz_axis": "towards a neighbouring C", "isotope": "2H", "quadrupole_coupling_size_MHz": 0.199, "highest_NQR_line_MHz": 0.153}, "H6": {"Vzz_1e21_V_per_m2": 2.89, "asymmetry": 0.06, "Vzz_axis": "towards a neighbouring C", "isotope": "2H", "quadrupole_coupling_size_MHz": 0.2, "highest_NQR_line_MHz": 0.153}, "H7": {"Vzz_1e21_V_per_m2": 2.87, "asymmetry": 0.07, "Vzz_axis": "towards a neighbouring C", "isotope": "2H", "quadrupole_coupling_size_MHz": 0.198, "highest_NQR_line_MHz": 0.152}, "H8": {"Vzz_1e21_V_per_m2": 2.81, "asymmetry": 0.04, "Vzz_axis": "towards a neighbouring C", "isotope": "2H", "quadrupole_coupling_size_MHz": 0.194, "highest_NQR_line_MHz": 0.148}, "H9": {"Vzz_1e21_V_per_m2": 2.87, "asymmetry": 0.07, "Vzz_axis": "towards a neighbouring C", "isotope": "2H", "quadrupole_coupling_size_MHz": 0.199, "highest_NQR_line_MHz": 0.152}, "H10": {"Vzz_1e21_V_per_m2": 2.66, "asymmetry": 0.02, "Vzz_axis": "towards a neighbouring C", "isotope": "2H", "quadrupole_coupling_size_MHz": 0.184, "highest_NQR_line_MHz": 0.139}, "H11": {"Vzz_1e21_V_per_m2": 2.76, "asymmetry": 0.02, "Vzz_axis": "towards a neighbouring C", "isotope": "2H", "quadrupole_coupling_size_MHz": 0.191, "highest_NQR_line_MHz": 0.144}, "H12": {"Vzz_1e21_V_per_m2": 2.79, "asymmetry": 0.03, "Vzz_axis": "towards a neighbouring C", "isotope": "2H", "quadrupole_coupling_size_MHz": 0.193, "highest_NQR_line_MHz": 0.146}, "H13": {"Vzz_1e21_V_per_m2": 2.93, "asymmetry": 0.06, "Vzz_axis": "towards a neighbouring C", "isotope": "2H", "quadrupole_coupling_size_MHz": 0.202, "highest_NQR_line_MHz": 0.154}, "H14": {"Vzz_1e21_V_per_m2": 2.89, "asymmetry": 0.06, "Vzz_axis": "towards a neighbouring C", "isotope": "2H", "quadrupole_coupling_size_MHz": 0.2, "highest_NQR_line_MHz": 0.153}, "H15": {"Vzz_1e21_V_per_m2": 2.68, "asymmetry": 0.01, "Vzz_axis": "towards a neighbouring C", "isotope": "2H", "quadrupole_coupling_size_MHz": 0.185, "highest_NQR_line_MHz": 0.139}, "H16": {"Vzz_1e21_V_per_m2": 2.88, "asymmetry": 0.08, "Vzz_axis": "towards a neighbouring C", "isotope": "2H", "quadrupole_coupling_size_MHz": 0.199, "highest_NQR_line_MHz": 0.153}}}, "structure": {"cell": {"a": 7.555, "b": 8.201, "c": 8.397, "alpha": 90.34, "beta": 108.79, "gamma": 92.28}, "sites": [["Ru", "2i", 0.2287, 0.2423, 0.2642], ["C", "2i", 0.0111, 0.9415, 0.8001], ["C", "2i", 0.0099, 0.3017, 0.3773], ["C", "2i", 0.0777, 0.7893, 0.7733], ["C", "2i", 0.1453, -0.006, 0.3257], ["C", "2i", 0.164, 0.2375, 0.5034], ["C", "2i", 0.2197, 0.8351, 0.2936], ["C", "2i", 0.2262, 0.0812, 0.4797], ["C", "2i", 0.244, 0.4453, 0.1053], ["C", "2i", 0.2607, 0.3885, 0.9389], ["C", "2i", 0.3859, 0.2421, 0.9643], ["C", "2i", 0.4035, 0.4493, 0.2551], ["C", "2i", 0.4355, 0.186, 0.1449], ["C", "2i", 0.4919, 0.6946, 0.7218], ["H", "2i", 0.0379, 0.5782, 0.608], ["H", "2i", 0.0764, 0.0098, 0.9165], ["H", "2i", 0.1204, 0.3557, 0.8533], ["H", "2i", 0.1529, 0.7331, 0.3397], ["H", "2i", 0.1447, 0.5402, 0.0949], ["H", "2i", 0.1921, 0.7383, 0.8712], ["H", "2i", 0.2334, 0.3073, 0.6181], ["H", "2i", 0.1917, 0.8145, 0.1591], ["H", "2i", 0.344, 0.0315, 0.5755], ["H", "2i", 0.3162, 0.4887, 0.8797], ["H", "2i", 0.3163, 0.1416, 0.878], ["H", "2i", 0.3703, 0.8323, 0.3571], ["H", "2i", 0.3755, 0.7129, 0.6085], ["H", "2i", 0.4354, 0.545, 0.3514], ["H", "2i", 0.4857, 0.7253, 0.0656], ["H", "2i", 0.4955, 0.0663, 0.1668]], "relaxed_in": "r²SCAN+rVV10", "starting_structure": "a measured one from the Crystallography Open Database"}, "ground_state": {"method": "r²SCAN+rVV10", "program": "dft", "energy_above_hull_meV_per_atom": 162, "magnetic_order": "none"}, "notes_on_the_results": {"notes": ["Where the asymmetry is near 1, Vzz's sign and axis say little."]}, "run_times": {"this_property": ["r²SCAN+rVV10 single point with electric field gradients (60 atoms, 80 k-points): 16 s on 16 vCPUs (AMD EPYC)."]}}